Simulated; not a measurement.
{"film": "amorphous Ga–Zn oxide (Ga:Zn = 5:1)", "defect": "two H in an oxygen vacancy", "method": "Plane-wave PAW DFT in VASP 6.6.1, with the potentials In_d, Ga_d_GW, Zn, O and H, at 450 eV, in a periodic amorphous cell of about 72 metal atoms, made self-consistent at the one k-point (¼, ¼, ¼). Each run begins with a rough one in PBEsol, which in a charged cell gives a BRMIX warning, as it starts from neutral atoms. Every run is a single point at a structure that r²SCAN relaxed in our DFT code, in a cell that a learned potential had quenched. A defect's structure is a minimum from a search about one site. It needn't be the lowest there, nor its charge the stable one. The cell has one defect for about 100 O, and a uniform background cancels any charge. Its O are matched to the perfect film's by the least movement, which also names any vacant site, and a distance from the defect is from the nearest of that site and its H. r²SCAN and LAK are meta-GGAs, and HSE06 is a screened hybrid. A quadrupole coupling, as NMR sees it, is C_Q = eQV_zz/h, where V_zz is the largest principal value in size of the electric field gradient at the nucleus, with the atoms at rest and no spin. η is that tensor's asymmetry, from 0 to 1, and near 1 the sign of C_Q means little. Q is 2.85783 for ²H, −25.58 for ¹⁷O, 772 for ¹¹⁵In, 107 for ⁷¹Ga and 122 for ⁶⁷Zn, in mb (Pyykkö, Mol. Phys. 116, 1328, 2018), the last good to 8%. The cores are frozen, so their polarisation is left out. The atoms described are any H, any hydroxyl's O, the nearest metal to any H on metal and, where electrons are trapped, the nearby metal or pair of metals whose spheres gain most s electrons in r²SCAN. Beside an H, those must also match the metals that hold the electrons in our DFT code. If that leaves no O or no metal, the most changed one is added, which is that within 4 Å whose 1s level the defect moves most, up or down. In, Ga and Zn count as bonded to O within 2.65, 2.35 and 2.5 Å, and to H within 2.45, 2.2 and 2.25, and H to O within 1.3.", "film's_making": "The film is modelled by 8 cubic, periodic and stoichiometric cells of 174 atoms, with no surface and no hydrogen of their own. A learned potential cooled each from a melt, at 10 K/ps from 1,900 to 700 K, at no pressure. r²SCAN relaxed the cells to zero pressure, though a cube keeps a shear stress of about 1 GPa, and aged them: it put a vacancy (neutral, and +2) or a proton at each O, or a hydride beside each metal atom, relaxed, undid that and relaxed again, and kept any form that was over 0.04 eV lower with no O–O or metal–metal bond. A wider search can still find lower ones. A sputtered or ALD film isn't made so, and its structure may differ.", "known_errors": "Against PySCF's r²SCAN with all electrons in 11 small molecules, the gradients at In, Ga and Zn were on average 10 to 12% too small with the usual potentials, and 2 to 4% with semicore ones, which free the next s and p shells. With either they were about 4% too small at O, and 3% too large at H. In four cells of amorphous InGaZnO₄, semicore potentials raised In's by 10%, Ga's by 9% and Zn's by 4%. No value here is corrected for that. In five defects' cells with the usual potentials, a cutoff of 600 eV or four k-points moved an element's in r²SCAN by under 1% on average. No larger cell was tried, and no second code has repeated a film.", "lab_check": "Against seven measured couplings of Zn, Ga and O in crystalline oxides and hydroxides, r²SCAN's median miss was 20%, which misses our bar of 15%, LAK's 20% and HSE06's 18%. r²SCAN's were 20 to 26% too small at three Ga, 43% at the one Zn, and up to 17% too large at three O. With semicore potentials, which we tried afterwards, its median miss was 18%. We found none at In or H, or in a film.", "series": "Quadrupole couplings: pairs of H in oxygen vacancies in amorphous Ga–Zn oxide (Ga:Zn = 5:1)", "cell": {"name": "cell 4, site 169", "atoms_with_no_defect": "Ga60 Zn12 O102", "side_Å": 12.78, "film's_density_g/cm³": 5.2}, "charge": "+2", "hydrogen_is": "one H on metal and a hydroxyl", "metals_about_the_vacant_site_in_the_perfect_film": "Ga3", "atoms_within_4_Å_of_the_defect_or_described_below,_by_their_numbers_in_this_cell,_xyz_in_Å": "the vacant site: 0.11 -0.21 0.59; H 173: 0.00 0.00 0.00; H 174: -1.45 -1.48 3.86; O 98: -0.47 -1.50 3.63; Ga 53: -1.33 0.42 0.62; O 170: -2.89 -0.75 4.06; Ga 59: -0.13 0.33 3.57; Ga 2: 0.70 -2.44 4.78; O 132: -2.23 -1.15 1.26; O 120: 2.72 -0.28 0.32; O 127: 1.69 2.00 -0.32; Ga 46: 2.23 1.20 1.28; O 78: -1.26 1.21 2.35; O 99: -1.14 1.00 5.00; Ga 50: -3.99 -1.83 5.06; O 115: 1.44 0.83 2.88; O 169: -1.32 -4.34 3.86; Ga 34: -3.84 -0.90 2.34; O 129: -2.60 1.38 -0.32; Ga 11: 2.66 0.40 -1.43; O 100: -0.23 -3.17 6.16; O 103: 1.36 0.69 -2.74; Ga 29: -2.97 1.26 4.15; Ga 37: -1.70 -2.90 1.03; O 113: -3.54 -3.41 5.89; O 142: 1.85 -1.06 5.02; Ga 56: -0.93 0.48 -6.01; O 111: -3.20 -3.77 1.71; O 137: -5.03 -2.00 3.50; O 163: -0.10 -3.79 1.27; O 154: -1.76 -0.97 -5.27; O 135: 1.54 -3.72 3.79; Ga 15: 0.24 -4.65 2.84; O 172: -1.46 -3.42 -0.76; O 107: -2.88 -1.27 -2.22; Zn 63: -3.75 -0.18 -0.86; Ga 22: -1.01 -4.93 5.56; O 106: -4.18 1.01 2.67; Zn 61: -3.01 -5.05 3.19; Zn 67: 0.40 2.17 -3.29", "about_this_form": ["The perfect film here is a lower form of the cell, to which the search for this defect led."], "nuclei": [{"nucleus": "²H of atom 173", "is": "an H on metal", "neighbours_(and_how_many_O_each_metal_has)": "Ga at 1.53 Å (3 O); nearest O at 2.64 and 2.75 Å", "C_Q_MHz": {"r²SCAN": 0.083, "LAK": 0.087, "HSE06": 0.084}, "η": {"r²SCAN": 0.05, "LAK": 0.05, "HSE06": 0.05}}, {"nucleus": "²H of atom 174", "is": "a hydroxyl's H", "neighbours_(and_how_many_O_each_metal_has)": "nearest O at 1.001 and 1.63 Å; its O has Ga at 1.86 Å (4 O), Ga at 1.89 Å (4 O)", "C_Q_MHz": {"r²SCAN": 0.193, "LAK": 0.191, "HSE06": 0.194}, "η": {"r²SCAN": 0.07, "LAK": 0.07, "HSE06": 0.06}}, {"nucleus": "¹⁷O of atom 98", "is": "a hydroxyl's O", "neighbours_(and_how_many_O_each_metal_has)": "Ga at 1.86 Å (4 O), Ga at 1.89 Å (4 O); H at 1.001 Å", "from_the_defect_Å": 1.0, "in_the_perfect_film": "Ga at 1.84 Å (5 O), Ga at 1.87 Å (5 O), Ga at 2.00 Å (5 O)", "moved_from_there_Å": 0.68, "in_the_perfect_film_in_r²SCAN": {"C_Q_MHz": 6.31, "η": 0.17}, "C_Q_MHz": {"r²SCAN": 5.28, "LAK": 5.13, "HSE06": 5.42}, "η": {"r²SCAN": 0.54, "LAK": 0.66, "HSE06": 0.52}}, {"nucleus": "⁷¹Ga of atom 53", "is": "the nearest metal to an H on metal", "neighbours": "O at 1.85, 1.90 and 1.92 Å; H at 1.53 Å; nearest metal Zn at 2.90 Å", "from_the_defect_Å": 1.53, "in_the_perfect_film": "O at 1.81, 1.84, 1.89 and 1.89 Å; nearest metal Ga at 2.78 Å", "moved_from_there_Å": 0.36, "in_the_perfect_film_in_r²SCAN": {"C_Q_MHz": -20.4, "η": 0.45}, "C_Q_MHz": {"r²SCAN": -33.6, "LAK": -33.3, "HSE06": -34.5}, "η": {"r²SCAN": 0.55, "LAK": 0.55, "HSE06": 0.54}}], "other_atoms_within_4_Å": {"columns": "the atom (and its neighbours), its distance from the defect in Å, C_Q in MHz in the perfect film in r²SCAN, the same here in r²SCAN, LAK and HSE06, and η here in r²SCAN", "rows": ["O 170 (Ga3) 1.63 5.58 3.20 3.11 3.24 0.78", "Ga 59 (4 O, was 5 O) 2.26 31.1 -23.7 -23.8 -24.6 0.94", "Ga 2 (4 O, was 5 O) 2.53 -17.9 16.3 16.5 17.1 0.28", "O 132 (Ga3, was Ga3Zn) 2.61 4.14 5.80 5.52 5.98 0.29", "O 120 (Ga3) 2.63 6.11 5.46 5.09 5.62 0.30", "O 127 (Ga3) 2.64 -4.21 4.47 4.16 4.59 0.91", "Ga 46 (4 O, was 5 O) 2.64 -24.1 21.2 21.3 22.2 0.67", "O 78 (Ga3, was Ga4) 2.64 3.47 3.78 3.59 3.91 0.35", "O 99 (Ga3) 2.75 5.63 6.23 5.92 6.38 0.26", "Ga 50 (4 O) 2.84 -19.0 -19.3 -19.2 -20.1 0.63", "O 115 (Ga2Zn) 2.85 -4.55 -5.71 -5.44 -5.89 0.28", "O 169 (Ga2Zn, was Ga3Zn) 2.87 4.47 4.66 4.37 4.80 0.28", "Ga 34 (5 O) 2.90 -5.6 -17.2 -17.4 -17.7 0.84", "O 129 (Ga2Zn) 2.96 5.98 5.63 5.27 5.83 0.91", "Ga 11 (5 O) 3.04 -21.8 -15.4 -15.5 -16.1 0.28", "O 100 (Ga3) 3.10 5.64 5.97 5.58 6.17 0.22", "O 103 (Ga2Zn) 3.13 4.66 4.65 4.22 4.88 0.36", "Ga 29 (5 O) 3.15 19.6 9.3 9.3 9.5 0.97", "Ga 37 (4 O, was 5 O) 3.18 -20.6 -19.1 -19.1 -20.0 0.67", "O 113 (Ga2Zn) 3.50 3.84 4.05 3.86 4.16 0.81", "O 142 (Ga3, was Ga4) 3.52 3.58 4.34 4.03 4.54 0.68", "Ga 56 (4 O) 3.55 17.2 14.2 14.1 14.4 0.78", "O 111 (Ga2Zn) 3.60 5.93 4.38 -4.11 4.55 0.97", "O 137 (Ga3) 3.64 5.30 5.68 5.33 5.88 0.12", "O 163 (Ga3) 3.65 -4.93 5.15 4.81 5.27 0.56", "O 154 (Ga2Zn) 3.70 5.16 5.15 4.73 5.37 0.31", "O 135 (Ga3) 3.73 5.79 6.92 6.56 7.06 0.14", "Ga 15 (4 O, was 5 O) 3.74 24.2 -12.9 -12.9 -13.2 0.92", "O 172 (Ga3) 3.79 5.03 5.01 4.60 5.24 0.23", "O 107 (GaZn2) 3.85 5.12 5.24 4.82 5.40 0.66", "Zn 63 (4 O, was 5 O) 3.85 -11.9 -11.5 -11.7 -11.8 0.79", "Ga 22 (5 O) 3.87 -22.0 -28.3 -28.5 -29.2 0.51", "O 106 (Ga2Zn2, was GaZn2) 3.89 5.21 4.83 4.51 5.02 0.24", "Zn 61 (4 O, was 3 O) 3.96 49.5 -12.9 -13.1 -13.3 0.76", "Zn 67 (4 O) 3.96 42.0 37.4 37.9 37.8 0.71"]}, "run_times": ["r²SCAN ground state, with core levels and field gradients, in VASP, 2 runs (174 to 175 atoms): 600 to 620 s each on 16 vCPUs (AMD EPYC, Intel Xeon).", "LAK ground state, with core levels and field gradients, in VASP (175 atoms): 507 s on 16 vCPUs (Intel Xeon).", "HSE06 ground state, with core levels and field gradients, in VASP (175 atoms): 3,531 s on 16 vCPUs (Intel Xeon)."]}